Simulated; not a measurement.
{"formula": "AgAl5Se8", "space_group": "P-42m", "property": "lattice thermal conductivity", "of": {"temperature_K": 300}, "method": {"name": "the phonons' Boltzmann equation with three-phonon, four-phonon and isotope scattering, and wave-like tunnelling between branches, on forces from r²SCAN+rVV10", "program": "The DFT code, phono3py 4.13 and FourPhonon 1.3, with our own scripts for the force constants", "known_error": "In our test of r²SCAN near 300 K on 44 crystals that are bonded in three dimensions, it lay typically 13% above single crystals' measured values and 50% above polycrystals', and one in ten was off by a factor of 2."}, "notes": ["The crystal is taken as perfectly ordered, and any mixing of its elements on one kind of site, as in a solid solution, would usually lower the conductivity, and greatly if their masses differ widely.", "The conductivity is a mean over directions, for the perfect lattice as it is at 0 K, whether or not that survives to this temperature.", "The force constants were fitted to the forces in 100 randomly displaced supercells, with Born charges found by perturbation theory with r²SCAN.", "The strongest bonds set the cubic forces' share, which says little of a loosely held atom.", "The carriers' medians are weighted by the heat that each mode carries, and that of the free path needn't be the product of the other two. These medians follow whichever modes still carry the heat, so more scattering can raise them.", "The carriers' speed along a direction is only its part that way, and the figures that name no direction are of the mean.", "Branches are counted from the lowest at each wavevector.", "The phonons' mesh has 605 wavevectors, and a listed mode's share of the heat is that of all its equivalent wavevectors together. The modes nearest Γ also stand for the longer waves that the mesh misses, so their shares, and those of the lowest frequencies, depend on the mesh.", "Tunnelling between branches is in the conductivity, and is left out of the shares of the heat and of the medians.", "An element's sites are numbered in the order in which the structure lists them.", "Wavevectors q are in the reciprocal axes of the conventional cell.", "The remaining notes are on the crystal's structure and ground state.", "r²SCAN+rVV10 puts Cu's and Ag's filled d levels too high, so such a compound's gap is typically 0.6 to 1.1 eV too narrow, and can close."], "values": {"conductivity_W_per_m_K": 2.7, "conductivity_by_axis_W_per_m_K": {"a": 3.6, "b": 3.6, "c": 0.77}, "isotopically_pure_conductivity_W_per_m_K": 2.7, "conductivity_in_100_nm_grains_W_per_m_K": 1.9, "conductivity_by_axis_within_one_100_nm_grain_W_per_m_K": {"a": 2.6, "b": 2.6, "c": 0.41}, "frequency_below_which_heat_is_carried_in_100_nm_grains_cm-1": {"50%": 64, "90%": 161}, "percent_of_heat_by_the_lowest_three_branches_in_100_nm_grains": 32, "lattice_thermal_diffusivity_mm2_per_s": 1.7, "isochoric_heat_capacity_MJ_per_m3_K": 1.53, "heat_carriers": {"median_free_path_nm": 23, "median_speed_km_per_s": 1.7, "median_lifetime_ps": 12, "percent_of_heat_capacity_that_carries_half_the_heat": 1.5}, "heat_carriers_along_the_best_direction": {"median_speed_km_per_s": 1.4, "median_lifetime_ps": 12, "percent_of_heat_capacity_that_carries_half_the_heat": 1.3}, "heat_carriers_along_the_worst_direction": {"median_speed_km_per_s": 1.2, "median_lifetime_ps": 48, "percent_of_heat_capacity_that_carries_half_the_heat": 0.06}, "frequency_below_which_heat_is_carried_cm-1": {"50%": 47, "90%": 114}, "percent_of_heat_by_frequency_cm-1": {"0 to 50": 51, "50 to 100": 34, "100 to 150": 8, "150 to 200": 2, "200 to 250": 0, "250 to 300": 1, "over 300": 5}, "percent_of_heat_by_branch": {"1": 20, "2": 17, "3": 11, "4": 8, "5": 6, "6": 5, "7 to 42": 32}, "modes_that_carry_the_most_heat": [{"branch": 1, "at": "q = (1/11, 0, 0)", "equivalent_wavevectors": 4, "frequency_cm-1": 11, "speed_km_per_s": 2.1, "lifetime_ps": 200, "percent_of_heat": 5.2}, {"branch": 3, "at": "q = (1/11, 0, 0)", "equivalent_wavevectors": 4, "frequency_cm-1": 22, "speed_km_per_s": 3.7, "lifetime_ps": 62, "percent_of_heat": 4.9}, {"branch": 2, "at": "q = (1/11, 0, 0)", "equivalent_wavevectors": 4, "frequency_cm-1": 17, "speed_km_per_s": 2.7, "lifetime_ps": 72, "percent_of_heat": 3.1}, {"branch": 1, "at": "q = (1/11, 0, 1/5)", "equivalent_wavevectors": 8, "frequency_cm-1": 15, "speed_km_per_s": 1.7, "lifetime_ps": 100, "percent_of_heat": 3.0}, {"branch": 2, "at": "q = (1/11, 1/11, 0)", "equivalent_wavevectors": 4, "frequency_cm-1": 19, "speed_km_per_s": 2.5, "lifetime_ps": 75, "percent_of_heat": 2.4}, {"branch": 2, "at": "q = (1/11, 0, 1/5)", "equivalent_wavevectors": 8, "frequency_cm-1": 21, "speed_km_per_s": 2.5, "lifetime_ps": 37, "percent_of_heat": 2.2}, {"branch": 1, "at": "q = (1/11, 1/11, 0)", "equivalent_wavevectors": 4, "frequency_cm-1": 13, "speed_km_per_s": 1.6, "lifetime_ps": 170, "percent_of_heat": 2.2}, {"branch": 3, "at": "q = (1/11, 0, 1/5)", "equivalent_wavevectors": 8, "frequency_cm-1": 28, "speed_km_per_s": 2.9, "lifetime_ps": 23, "percent_of_heat": 2.0}], "heat_capacity_weighted_anharmonic_linewidth_percent_of_frequency": 1.7, "cubic_forces_at_classical_thermal_displacements_percent_of_harmonic": 18, "four_phonon_percent_of_heat_carrying_phonons_scattering": 14, "tunnelling_percent_of_conductivity": 6}, "structure": {"cell": {"a": 5.447, "c": 11.552}, "sites": [["Ag", "1a", 0, 0, 0], ["Al", "1b", 0.5, 0.5, 0.5], ["Al", "4m", 0, 0.5, 0.2562], ["Se", "4n", 0.2362, 0.2362, 0.3885], ["Se", "4n", 0.2689, 0.2689, 0.8611]], "relaxed_in": "r²SCAN+rVV10", "starting_structure": "a calculated one, made by putting other elements into a structure from the Materials Project or the Crystallography Open Database and relaxing it with the learned potential PET-OMat"}, "ground_state": {"method": "r²SCAN+rVV10", "program": "dft", "energy_above_hull_meV_per_atom": 14, "magnetic_order": "none"}, "notes_on_the_results": {"notes": ["The conductivity would be 17% higher without four-phonon scattering, and 1% lower in the relaxation-time approximation.", "Our own correction for the longest sound waves, which phono3py's mesh samples poorly, gives 11% of the conductivity.", "The grains' walls are taken to scatter every phonon. The conductivity in grains includes 0.15 W/(m K) of tunnelling, which was calculated again with the walls' scattering added to the modes' widths. The values by axis within one grain include tunnelling.", "Tunnelling isn't calculated again for the mean values without four-phonon scattering and with one isotope of each element, but is held at 0.15 W/(m K).", "By the fitted force constants, the lowest optical mode at Γ is 41 cm⁻¹, moving the atoms mostly perpendicular to c, with 47% of its kinetic energy on Se (37% on Se2 and 10% on Se1) and 46% on Ag; and the lowest mode of the waves that double the cell, at Z, is 19 cm⁻¹, moving the atoms mostly perpendicular to c, with 67% of its kinetic energy on Se (35% on Se1 and 32% on Se2), 19% on Ag and 14% on Al (11% on Al2). Under 40 cm⁻¹ the fit can be off by tens of cm⁻¹, and can hide a weak instability. A mode can be low because its atoms are heavy, so these shares needn't show which atom is held most loosely.", "A separate calculation of its harmonic spectrum, by frozen waves, found no imaginary mode at its own wavevectors."]}, "run_times": {"this_property": ["Drawing of randomly displaced supercells: 2 s on 4 vCPUs (AMD EPYC).", "r²SCAN+rVV10 single point, 104 runs: from 11 s (42 atoms, 6 k-points) to 39 s (70 atoms, 10 k-points) on 16 vCPUs (AMD EPYC), summing to 38 min.", "r²SCAN DFPT permittivity and Born charges with their ground state (14 atoms, 75 k-points, further k-points of its own for the field's response): 28 s on 16 vCPUs (AMD EPYC).", "phono3py and FourPhonon, phonon Boltzmann transport with three-phonon scattering and randomly sampled four-phonon processes, after a fit of force constants to given forces (14 atoms, 605 three-phonon q-points): 3.3 min on 16 vCPUs (AMD EPYC).", "Together these used 11 vCPU-hours."]}}